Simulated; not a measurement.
{"formula": "Sc3Zr2Al", "space_group": "Cmmm", "property": "magnetic ground state among collinear orders", "method": {"name": "r²SCAN", "program": "dft", "known_error": "On metals with no moment on V to Ni or in an f shell in our tests, it told rightly whether a magnet has a net moment or is an antiferromagnet in 4 of 7, gave moments to 7 of 18 that have no magnetic order, and made weak magnets' moments several times too large. Its competing phases and elements may have used any of our builds. Put on one zero, their energies agreed within 0.13 meV per atom in nine of ten, but about one magnetic run in fifty ended in another state."}, "notes": ["The moments are spins alone, and a site's is that within a sphere whose radius is about 0.4 of its atom's shortest bond.", "A label such as Sc1 counts that element's sites, in the structure's order.", "The polarisation is averaged over about 0.1 eV."], "caution": "Some of these results are doubtful; see the notes after them.", "structure": {"cell": {"a": 4.392, "b": 13.407, "c": 4.558}, "sites": [["Sc", "2a", 0, 0, 0], ["Sc", "4i", 0, 0.3314, 0], ["Zr", "4j", 0, 0.1641, 0.5], ["Al", "2c", 0.5, 0, 0.5]], "relaxed_in": "r²SCAN", "starting_structure": "a calculated one from the Alexandria database"}, "values": {"magnetic_order": "ferromagnetic", "kind_of_order_is_decided_in_this_method": true, "net_moment_μB_per_formula_unit": 0.7, "magnetisation_T": 0.06, "site_moments_μB": {"Sc1": 0.35, "Zr": 0.07}, "spin_polarisation_at_fermi_level_percent": 31, "list_of_orders": [{"order": "parallel spins", "energy_meV_per_magnetic_atom": 0}, {"order": "spins opposed in half of the Sc1–Sc1 pairs at 4.39 Å", "energy_meV_per_magnetic_atom": 8.3}, {"order": "spins opposed in all of the Zr–Zr pairs at 3.18 Å and none of the Sc1–Sc1 pairs at 4.39 Å (0.2 μB on Zr)", "energy_meV_per_magnetic_atom": 9.3}]}, "ground_state": {"method": "r²SCAN", "program": "dft", "energy_above_hull_meV_per_atom": 53}, "notes_on_the_results": {"notes": ["By their coarse meshes of k-points, the list's energies can be several meV off.", "DFT often gives a metal weak moments that the real one lacks, so this one's may not be real.", "This is the lowest state found from eight collinear starts. The list's distances and energies, per magnetic atom, are from rougher runs with fewer k-points, on the structure relaxed from parallel spins. With the two compared states relaxed and with the full k-points, the best other state of short period (spins opposed in all of the Zr–Zr pairs at 3.18 Å and none of Sc1–Sc1 at 4.39 Å) lies 9.6 meV per magnetic atom higher. An order that turns over less often, as with two layers up and two down, or unevenly, as with one spin in four, lies closer to parallel spins, at +6.2 meV per magnetic atom with the full k-points, but isn't counted as the best other state. The list leaves out further states, from +15.8 up. The atoms that count as magnetic here are 1/3 of the Sc."]}}